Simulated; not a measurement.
{"what": "The passage of one Nb atom through monolayer 1T-HfS₂ with one S vacancy in the upper face.", "series": ["Metals through monolayer 1T-HfS₂ with one S vacancy in the upper face (the metal changes)", "Nb through openings in monolayer 1T-HfS₂ (the opening changes)", "Nb through sheets with one chalcogen vacancy in the upper face (the sheet changes)"], "method": "Plane-wave PAW DFT in our DFT code, with a smooth cutoff about 330 eV, Gaussian smearing of 0.01 eV, a dipole correction and a search for lower electronic states at each minimum and top. Structures, and every value that names no other method, are from r²SCAN+rVV10 on Γ alone, at its own lattice constant. The values of HSE06+rVV10, rev-vdW-DF2, RPBE are single points at those structures, and not their own minima or saddles. HSE06's rVV10 has our DFT code's own fitted damping. RPBE has no dispersion. Each value under energies includes the change that r²SCAN+rVV10 gave on a Γ-centred 3×3 k-mesh. The periodic cell is neutral, with one guest, and the sheet free-standing, with no substrate, metal film or field. Energies are static, with no zero-point or thermal terms, and with collinear spin and no spin–orbit coupling.", "search": "The learned potential PET-MAD-S 1.6 proposed the structures: it dropped the atom on up to ten spots of each face (or of one, where they're alike) and put it at 16 random places in the sheet, all within 2.7 Å of the defect's middle, and relaxed 15 ways through, of which 3 had their minima relaxed in DFT. The minima and tops given here were then relaxed in r²SCAN+rVV10, with every atom free and the cell fixed, the tops by a climbing elastic band. The atom was also dropped into the widest channel in r²SCAN+rVV10 itself. The path is the lowest over all those hops, which may be joined through copies by symmetry. Hops that looked far lower than the highest weren't climbed. No path was tried on which the atom stays behind in place of one of the sheet's, so a lower route may exist.", "lab_check": "The barriers are unchecked, as we found no measured one for a metal's passage through a known opening. Against related measurements, mostly on supported sheets or bulk crystals, r²SCAN+rVV10 missed two of our marks. Taking a top under the free atom's energy plus 0.3 eV as passable, it gave 4 of 5 reported outcomes (3 of them inferred with DFT's help), but not the only one that was blocked, Au at bilayer silica. For K on graphene it gave a binding 46% (0.46 eV) stronger, and a height just over 7% lower, than those on graphite, against marks of 25% and 7%. It met our marks on 6 bond lengths in graphene's holes (1.2% off on average; 4 are EXAFS fits of N-doped carbon powders) and on adatoms' sites and magnetism (5 of 6 right, but not Co's site).", "known_errors": "The search can miss a lower path or minimum. A second one, with other random starts and twice the effort, moved 5 of 58 random cases' barriers by over 0.1 eV: one down by 0.4 eV (53%), and four up by 8 to 14%. Another learned potential led DFT to a barrier over 0.1 eV lower in 2 of 27 (by 4 to 5%), and to such a deeper minimum in 1 of 28 (by 7% of its binding). Cells about twice as large moved 10 barriers by 0.05 eV on average (1.5% of their mean, but 45% of the smallest), and their binding energies by up to 7%, though the cases that depend most on the k-mesh weren't among them. In 4 cases VASP, on the same structures, differed by up to 0.02 eV in the barrier (at most 8%) and up to 0.13 eV in the binding energy (29% of that one).", "definitions": "A minimum counts if the guest has pulled none of the sheet's atoms from its place and lies within 3.5 Å of the defect's axis, or else only where no other was found. A landing is the lowest such one that an atom dropped from that side relaxed into, which can lie within the sheet, or at which the proposed paths stopped at over 1.9 Å from the middle on that side, if the way from there has the same top. A barrier is the path's top over that landing, so it leaves out the energy to get away again afterwards. The binding energy is the free atom's and the empty sheet's, less that of the deepest minimum that counts, which needn't lie on the path. A height is over the sheet's middle plane, as that lies about the atom. The solid metal is bcc Nb.", "empty_sheet": {"cell": "Hf16S31", "unstrained_lattice_constant_A": 3.633, "faces_are_alike": false, "widest_straight_channel_radius_to_the_nuclei_A": 2.03, "cell_moment_muB": {"r²SCAN+rVV10": 0.0, "HSE06+rVV10": 0.0, "rev-vdW-DF2": 0.0, "RPBE": 0.0}, "highest_filled_and_lowest_empty_level_from_the_upper_vacuum_eV": {"r²SCAN+rVV10": [-5.13, -4.97], "HSE06+rVV10": [-5.17, -4.81]}, "about": "This is the lowest form that was found from starts near the plain cut. One whose atoms have hopped to other sites could be lower.", "largest_move_as_the_opening_relaxed_A": 0.41}, "free_atom_moment_muB": {"r²SCAN+rVV10": 5.0, "HSE06+rVV10": 5.0, "rev-vdW-DF2": 5.0, "RPBE": 5.0}, "energies": {"barrier_from_above_eV": {"r²SCAN+rVV10": 2.39, "HSE06+rVV10": 2.35, "rev-vdW-DF2": 1.93, "RPBE": 2.12}, "barrier_from_below_eV": {"r²SCAN+rVV10": 2.76, "HSE06+rVV10": 2.79, "rev-vdW-DF2": 2.39, "RPBE": 2.52}, "binding_energy_eV": {"r²SCAN+rVV10": 5.07, "HSE06+rVV10": 5.29, "rev-vdW-DF2": 5.63, "RPBE": 4.74}, "top_over_the_free_atom_eV": {"r²SCAN+rVV10": -2.31, "HSE06+rVV10": -2.5, "rev-vdW-DF2": -3.24, "RPBE": -2.22}, "deepest_minimum_over_the_solid_metal_eV": {"r²SCAN+rVV10": 1.7}, "top_over_the_solid_metal_eV": {"r²SCAN+rVV10": 4.45}, "deepest_minimum_over_an_adatom_on_the_perfect_sheet_eV": {"r²SCAN+rVV10": -0.62, "HSE06+rVV10": -0.79, "rev-vdW-DF2": -0.37, "RPBE": -0.41}, "top_over_an_adatom_on_the_perfect_sheet_eV": {"r²SCAN+rVV10": 2.13, "HSE06+rVV10": 2.01, "rev-vdW-DF2": 2.03, "RPBE": 2.11}}, "agreement": {"barrier_from_above": "The 4 functionals span 0.46 eV (19% of r²SCAN+rVV10's value), and agree on the sign.", "binding_energy": "The 4 functionals span 0.89 eV (18% of r²SCAN+rVV10's value), and agree on the sign.", "top_over_the_free_atom": "The 4 functionals span 1.02 eV (44% of r²SCAN+rVV10's value), and agree on the sign."}, "rates": {"about": "log₁₀ of the passages a second of an atom at the upper landing, by Arrhenius's law with an assumed, and not calculated, attempt frequency of 10¹³ per second. It leaves out getting away on the far side, and the atom's leaving by easier ways.", "at_100_C": {"r²SCAN+rVV10": -19.3, "HSE06+rVV10": -18.7, "rev-vdW-DF2": -13.1, "RPBE": -15.6, "spread_in_decades": 6.2}, "at_400_C": {"r²SCAN+rVV10": -4.9, "HSE06+rVV10": -4.6, "rev-vdW-DF2": -1.4, "RPBE": -2.9, "spread_in_decades": 3.4}}, "landing_from_above": {"height_A": 2.17, "nearest_neighbours_A": {"S": [2.41, 2.41], "Hf": [2.88, 2.88, 3.26]}, "guest_hirshfeld_moment_muB": 0.72, "guest_bader_charge_e": 0.49, "largest_move_of_a_sheet_atom_A": 0.5, "cell_moment_muB": {"r²SCAN+rVV10": 1.0, "HSE06+rVV10": 1.0, "rev-vdW-DF2": 1.0, "RPBE": 1.0}, "highest_filled_and_lowest_empty_level_from_the_upper_vacuum_eV": {"r²SCAN+rVV10": [-5.26, -4.68], "HSE06+rVV10": [-5.38, -4.53]}}, "landing_from_below": {"height_A": -2.1, "nearest_neighbours_A": {"S": [2.37, 2.37, 2.37], "Hf": [2.94, 2.94, 2.94]}, "guest_hirshfeld_moment_muB": 0.1, "guest_bader_charge_e": 0.77, "largest_move_of_a_sheet_atom_A": 0.32, "cell_moment_muB": {"r²SCAN+rVV10": 1.0, "HSE06+rVV10": 1.0, "rev-vdW-DF2": 1.0, "RPBE": 1.0}, "about_the_moments": "On the finer k-mesh r²SCAN+rVV10 gives the cell 0.78 μB, so these moments, and the splitting of any levels, come partly from the coarser one.", "highest_filled_and_lowest_empty_level_from_the_upper_vacuum_eV": {"r²SCAN+rVV10": [-5.38, -5.06], "HSE06+rVV10": [-5.44, -4.93]}}, "top_of_the_path": {"height_A": 0.37, "nearest_neighbours_A": {"S": [2.41, 2.42, 2.51, 2.68, 2.72], "Hf": [2.9, 2.97, 3.0]}, "guest_hirshfeld_moment_muB": 0.77, "guest_bader_charge_e": 1.15, "sheet_bonds_opened": ["Hf–S from 2.51 to 3.26 Å", "Hf–S from 2.51 to 5.09 Å"], "sheet_bonds_made": ["Hf–S from 4.25 to 2.48 Å"], "largest_move_of_a_sheet_atom_A": 2.35, "cell_moment_muB": {"r²SCAN+rVV10": 1.0, "HSE06+rVV10": 1.0, "rev-vdW-DF2": 1.0, "RPBE": 1.0}, "highest_filled_and_lowest_empty_level_from_the_upper_vacuum_eV": {"r²SCAN+rVV10": [-4.89, -4.68], "HSE06+rVV10": [-4.97, -4.56]}, "energy_of_bending_the_sheet_alone_eV": 4.41}, "path": {"about": "From above to below, in r²SCAN+rVV10, without the finer mesh. Energies count from the landing from above, and the images' include the smearing's entropy.", "steps": [{"minimum_eV": 0.0, "height_A": 2.17, "nearest_neighbours_A": {"S": [2.41, 2.41], "Hf": [2.88, 2.88, 3.26]}}, {"hop": "not climbed, as it looked far lower than the highest"}, {"minimum_eV": 0.25, "height_A": 1.41, "nearest_neighbours_A": {"S": [2.45, 2.45, 2.61], "Hf": [2.84, 2.84, 3.0]}}, {"hop": "climbed", "top_eV": 2.2, "images_height_A": [1.41, 1.4, 1.3, 0.81, 0.55, 0.49, 0.27], "images_eV": [0.25, 0.42, 1.17, 2.0, 2.2, 2.16, 2.16], "images_cell_moment_muB": [1.0, 1.0, 1.0, 1.0, 1.0, 1.0, 1.0]}, {"minimum_eV": 2.16, "height_A": 0.27, "nearest_neighbours_A": {"S": [2.48, 2.6, 2.71, 2.71], "Hf": [2.69, 2.69, 3.21, 3.34]}}, {"hop": "climbed", "top_eV": 2.24, "images_height_A": [0.27, 0.37, 0.39, 0.37, 0.29, 0.13, 0.11, 0.09], "images_eV": [2.16, 1.97, 2.05, 2.24, 2.03, 1.93, 1.49, 1.3], "images_cell_moment_muB": [1.0, 1.0, 1.0, 1.0, 1.0, 1.0, 1.0, 1.0], "its_dips_relaxed": [{"minimum_eV": 1.72, "height_A": 1.02, "nearest_neighbours_A": {"S": [2.5, 2.51, 2.53, 2.54], "Hf": [2.81, 2.87, 3.0]}}]}, {"minimum_eV": 1.3, "height_A": 0.09, "nearest_neighbours_A": {"S": [2.51, 2.55, 2.55, 2.55, 2.72], "Hf": [2.93, 3.15, 3.24]}}, {"hop": "climbed", "top_eV": 2.07, "images_height_A": [0.09, 0.1, -0.24, -1.01, -1.45, -1.43, -1.5, -1.86, -2.1], "images_eV": [1.3, 1.42, 1.79, 2.07, 1.07, 0.73, 0.89, 0.06, -0.56], "images_cell_moment_muB": [1.0, 1.0, 1.0, 1.0, 1.0, 1.0, 1.0, 1.0, 1.0], "its_dips_relaxed": [{"minimum_eV": 0.73, "height_A": -1.42, "nearest_neighbours_A": {"S": [2.43, 2.44, 2.6, 2.87], "Hf": [2.63, 3.04, 3.05]}}]}, {"minimum_eV": -0.56, "height_A": -2.1, "nearest_neighbours_A": {"S": [2.37, 2.37, 2.37], "Hf": [2.94, 2.94, 2.94]}}], "crosses_this_far_from_the_axis_A": 1.6, "higher_paths_tops_eV": [2.42, 2.47]}, "structures": {"about": "Cartesian positions in Å, from r²SCAN+rVV10, of the guest and of 24 of the sheet's atoms about its way.", "cell": [[14.533, 0.0, 0.0], [-7.267, 12.586, 0.0], [0.0, 0.0, 17.0]], "empty": ["Hf -2.09 1.21 -0.27", "S -1.76 -1.01 -1.39", "Hf -3.67 4.26 0.06", "S -1.82 3.06 1.38", "S -3.79 2.19 -1.58", "Hf 0.00 -2.41 -0.27", "S 1.74 -3.10 1.38", "S 0.00 -4.37 -1.58", "Hf 2.09 1.21 -0.27", "S 3.56 0.04 1.38", "S 1.76 -1.01 -1.39", "Hf 0.00 4.20 0.01", "S 1.82 3.06 1.38", "S 0.00 2.03 -1.39", "S -1.83 5.25 -1.41", "Hf 3.64 -2.10 0.01", "Hf 3.67 4.26 0.06", "S 3.79 2.19 -1.58", "S 1.83 5.25 -1.41", "Hf -5.52 1.04 0.06", "S -3.56 0.04 1.38", "S -5.46 -1.04 -1.41", "Hf -3.64 -2.10 0.01", "S -1.74 -3.10 1.38"], "landing_from_above": ["Nb 0.00 1.53 1.90", "Hf -1.73 1.11 -0.36", "S -1.79 -1.10 -1.52", "Hf -3.60 4.17 0.02", "S -1.80 3.05 1.40", "S -3.73 2.18 -1.49", "Hf 0.00 -2.26 -0.18", "S 1.74 -3.06 1.43", "S 0.00 -4.31 -1.42", "Hf 1.73 1.11 -0.36", "S 3.43 0.06 1.35", "S 1.79 -1.10 -1.52", "Hf 0.00 4.10 -0.10", "S 1.80 3.05 1.40", "S 0.00 2.22 -1.85", "S -1.85 5.29 -1.43", "Hf 3.63 -2.08 0.02", "Hf 3.60 4.17 0.02", "S 3.73 2.18 -1.49", "S 1.85 5.29 -1.43", "Hf -5.42 1.07 0.07", "S -3.43 0.06 1.35", "S -5.45 -1.03 -1.38", "Hf -3.63 -2.08 0.02", "S -1.74 -3.06 1.43"], "landing_from_below": ["Nb 0.00 0.00 -2.23", "Hf -1.87 1.08 -0.22", "S -1.97 -1.14 -1.59", "Hf -3.62 4.21 0.04", "S -1.80 3.04 1.40", "S -3.67 2.12 -1.51", "Hf 0.00 -2.16 -0.22", "S 1.74 -3.08 1.40", "S 0.00 -4.23 -1.51", "Hf 1.87 1.08 -0.22", "S 3.54 0.04 1.40", "S 1.98 -1.14 -1.59", "Hf 0.00 4.20 0.05", "S 1.80 3.04 1.40", "S 0.00 2.28 -1.58", "S -1.83 5.27 -1.39", "Hf 3.64 -2.10 0.05", "Hf 3.62 4.21 0.04", "S 3.67 2.12 -1.51", "S 1.83 5.27 -1.39", "Hf -5.46 1.03 0.04", "S -3.54 0.04 1.40", "S -5.48 -1.05 -1.40", "Hf -3.63 -2.10 0.05", "S -1.73 -3.08 1.40"], "top_of_the_path": ["Nb -0.74 1.66 0.06", "Hf -3.26 1.77 1.69", "S -1.67 -0.57 0.07", "Hf -3.45 4.32 -0.10", "S -1.54 3.56 1.50", "S -3.31 1.91 -0.80", "Hf 0.09 -2.30 0.05", "S 1.93 -3.10 1.40", "S -0.06 -4.25 -1.37", "Hf 1.99 1.06 -0.94", "S 3.43 0.06 0.95", "S 1.66 -1.28 -1.68", "Hf 0.03 4.40 -0.47", "S 1.56 2.80 0.87", "S 0.11 2.32 -2.09", "S -1.89 5.36 -1.76", "Hf 3.68 -2.11 -0.27", "Hf 3.61 4.11 -0.20", "S 3.93 2.22 -1.87", "S 2.00 5.38 -1.70", "Hf -5.56 0.87 0.18", "S -4.30 -0.34 2.21", "S -5.20 -1.13 -1.23", "Hf -3.64 -2.18 0.54", "S -1.66 -3.35 1.68"]}, "run_times": ["relaxation with r²SCAN+rVV10 in our DFT code (3 atoms): 8 s on 8 vCPUs (AMD EPYC).", "starting structures, relaxed by the learned potential PET-MAD-S 1.6 (47 atoms): 39 s on 4 vCPUs (AMD EPYC).", "r²SCAN+rVV10 relaxations in our DFT code, with searches for lower electronic states, 33 runs (47 to 48 atoms): 51 to 819 s each on 16 vCPUs (AMD EPYC, AMD EPYC 9755, Intel Xeon).", "a search for resting places and paths, by the learned potential PET-MAD-S 1.6 (48 atoms): 752 s on 8 vCPUs (AMD EPYC).", "r²SCAN+rVV10 climbing elastic band in our DFT code, with a search for lower electronic states at its top, 8 runs (48 atoms): 608 to 2,539 s each on 16 vCPUs (AMD EPYC, AMD EPYC 9755, Intel Xeon).", "single points in our DFT code, with searches for lower electronic states, by r²SCAN+rVV10, rev-vdW-DF2, RPBE, 5 runs (1 to 48 atoms): 87 to 554 s each on 16 vCPUs (AMD EPYC).", "HSE06+rVV10 single point in our DFT code, started from r²SCAN+rVV10's, with searches for lower electronic states, 3 runs (48 atoms): 21 to 31 s each on one H100.", "single points in our DFT code, with searches for lower electronic states, by r²SCAN+rVV10 (47 atoms): 433 s on 16 vCPUs (Intel Xeon).", "HSE06+rVV10 single point in our DFT code, started from r²SCAN+rVV10's, with searches for lower electronic states, 2 runs (1 to 47 atoms): 16 to 26 s each on one H200.", "r²SCAN+rVV10 relaxation of the solid metal in our DFT code (1 atoms): 13 s on 8 vCPUs (AMD EPYC)."]}